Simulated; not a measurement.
{"formula": "GaCrS3", "space_group": "C2/c", "property": "altermagnetism and spin splitting", "method": {"name": "r²SCAN", "program": "dft", "known_error": "Its classing of a given order agreed with a second analysis for all 137 antiferromagnets in our tests, so it is as sure as the calculated order and structure."}, "notes": ["These values belong to the calculated collinear order, which may well not be the real one, and another order would have others.", "The remaining notes are on the crystal's structure and ground state.", "r²SCAN can choose the wrong magnetic order, or give one to a crystal that really has none."], "caution": "The crystal's structure or ground state is in some doubt; see the notes after the results.", "values": {"is_altermagnet": false, "largest_spin_moment_within_a_sphere_μB": 2.74}, "structure": {"cell": {"a": 11.558, "b": 10.629, "c": 6.221, "beta": 100.23}, "sites": [["Ga", "8f", 0.1822, 0.0939, 0.2981], ["Cr", "4e", 0, 0.4107, 0.25], ["Cr", "4e", 0, 0.7571, 0.25], ["S", "8f", 0.1097, 0.4129, 0.6215], ["S", "8f", 0.122, 0.267, 0.1023], ["S", "8f", 0.1273, 0.0899, 0.6276]], "relaxed_in": "r²SCAN", "starting_structure": "a calculated one from the Alexandria database"}, "ground_state": {"method": "r²SCAN", "program": "dft", "energy_above_hull_meV_per_atom": 43, "magnetic_order": "antiferromagnetic"}, "notes_on_the_results": {"notes": ["In the calculated order, spins are parallel out to 3.68 Å, and opposed in half of the Cr1–Cr2 pairs at 6.01 Å and in all of the Cr2–Cr2 pairs at 6.03 Å. An element's sites are numbered as they come in the structure. The real crystal's pattern can be another.", "It isn't an altermagnet, since a translation takes one spin's atoms to the other's, which makes the two spins' bands the same at every k-point. None of the orders that were searched is one.", "The remaining notes are on the crystal's structure and ground state.", "The crystal lies 43 meV per atom above another structure of this formula, one built by analogy with a form of GaCrSe₃, in space group Pnma.", "Without a U, the gap in r²SCAN of a compound with moments on an open d shell can be several times too narrow."]}}